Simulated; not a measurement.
{"material": "amorphous Si₇₀P₂₀Al₅Ge₅ oxide", "family": "silicate glasses and oxynitrides", "design": {"base": "Si", "second": "Ge", "second_percent": 5, "third": "Al", "third_percent": 5, "fourth": "P", "fourth_percent": 20, "nitrogen": 0}, "nominal_atomic_percent": {"Al": 1.63, "Ge": 1.63, "O": 67.48, "P": 6.5, "Si": 22.76}, "method": "One cell of this glass, which learned potentials quenched from the melt and DFT then relaxed. One cell's values scatter about the glass's. Springs kept the hot anions from pairing. So fast a quench leaves more disorder than a real glass has, and the composition may really crystallise or unmix. VASP then calculated the cells in r²SCAN+rVV10 at one k-point, without spin. A cell counts as relaxed if no force is over 0.15 eV/Å. A learned potential proposes how the ions follow a strain or a field, and directions in which it slides are pinned. That can leave one cell's modulus a fifth too high. The moduli are Voigt's averages, an upper bound. Neighbours are counted within 1.32 times the cation's usual distance to its three nearest anions, and their means are over the cations. The mean bond length averages each kind of bond's median. The formation energy is from the elements' crystals and molecules, whose runs had their own cutoff and k-meshes, with no correction. The electrons' responses are plain r²SCAN's. The spectrum is of independent electrons on a finer mesh, with the empty bands raised by HSE06's shift. Tauc's line is fitted where α is 30,000 to 200,000 per cm, and no gap is given where it ends well below the cells' lowest transitions. The index is at 633 nm, from ε∞ in a finite field, with that spectrum's dispersion.", "check_against_measurements": {"summary": "Against measurements on dense films and bulk glasses of oxides and oxynitrides, this method's mean error, and its root-mean-square error in a change, were: density 1% low and 5% (45 cases); Young's modulus 18% low and 21% (29 cases); index 1% high and 3% (34 cases); dielectric constant κ 3% low and 37% (76 cases); Tauc gap 13% low and 23% (31 cases, and 1 with no value). Over amorphous materials of all sorts, they were 1% high and 2% for 50 bond lengths, and 1% high and 13% for 53 coordination numbers. No formation energy or thermal conductivity was compared.", "properties": {"density": {"bar": "met", "least_change_taken_as_resolved": "12%"}, "Young's modulus": {"bar": "missed, with an error in a change of 21% (23% among films), against a bar of 11% and 64% for predicting no change", "least_change_taken_as_resolved": "26%"}, "refractive index": {"bar": "missed, with an error in a change of 4.1% among films, against a bar of 3.5% and 19% for predicting no change", "least_change_taken_as_resolved": "7%"}, "dielectric constant κ": {"bar": "missed, with an error in a change of 37% (45% among films), against a bar of 15% and 90% for predicting no change", "least_change_taken_as_resolved": "57%"}, "Tauc gap": {"bar": "missed, with an error in a change of 23%, against a bar of 9% and 39% for predicting no change", "least_change_taken_as_resolved": "26%"}, "mean bond length": {"bar": "missed, with an error in a change of 2.7% among films, against a bar of 2% and 22% for predicting no change", "least_change_taken_as_resolved": "4%"}, "mean coordination number": {"bar": "missed, with an error in a change of 13% (15% among films), against a bar of 10% and 69% for predicting no change", "least_change_taken_as_resolved": "17%"}}}, "atoms_in_the_cell": {"Al": 1, "Ge": 2, "O": 67, "P": 7, "Si": 22}, "density_g_per_cm3": 2.315, "youngs_modulus_gpa": 55.555, "mean_coordination": 4.0, "mean_bond_length_angstrom": 1.617, "formation_energy_ev_per_atom": -2.734, "bulk_modulus_gpa": 31.718, "shear_modulus_gpa": 22.993, "failures": [], "structure_from_the_learned_potential": {"cubic_cell_side_angstrom": 11.388, "positions_angstrom": {"Al": [[7.785, 10.54, 1.85]], "Ge": [[5.962, 7.183, 5.038], [0.457, 5.926, 2.044]], "O": [[11.015, 5.459, 6.098], [4.861, 3.321, 11.213], [8.58, 5.887, 7.994], [6.098, 5.582, 11.199], [9.278, 4.617, 10.336], [0.575, 7.783, 7.856], [5.589, 7.859, 10.159], [0.903, 9.318, 11.121], [5.37, 5.745, 4.266], [0.213, 1.861, 9.456], [10.537, 6.721, 9.652], [6.224, 1.137, 5.028], [7.431, 3.217, 0.065], [1.73, 7.026, 10.129], [5.987, 4.295, 2.032], [10.812, 1.238, 2.669], [3.353, 8.346, 0.458], [10.497, 11.342, 5.052], [7.122, 7.967, 4.045], [2.38, 7.461, 5.345], [2.864, 2.525, 1.355], [1.13, 4.407, 1.569], [4.913, 3.153, 4.068], [9.49, 6.358, 4.084], [10.534, 3.45, 7.703], [4.699, 8.425, 5.179], [8.904, 4.135, 2.938], [0.655, 6.042, 3.76], [3.506, 4.802, 2.621], [1.662, 0.98, 5.389], [11.103, 8.008, 5.375], [4.319, 10.285, 1.983], [1.813, 0.172, 10.885], [8.992, 2.212, 9.478], [2.813, 2.263, 10.033], [1.922, 0.407, 8.262], [8.174, 8.863, 1.723], [2.699, 9.852, 4.485], [1.962, 3.051, 3.776], [1.55, 10.587, 1.839], [10.131, 5.995, 1.675], [7.787, 6.303, 2.218], [2.957, 9.498, 8.725], [3.831, 0.733, 4.204], [6.231, 5.781, 8.769], [1.315, 9.929, 6.752], [1.46, 3.499, 6.38], [11.02, 2.534, 4.883], [5.678, 7.946, 1.819], [3.411, 8.031, 3.066], [6.913, 4.359, 6.762], [10.063, 0.84, 7.521], [10.015, 2.529, 0.464], [4.346, 0.736, 0.21], [6.73, 6.91, 6.601], [5.461, 1.162, 2.364], [1.168, 7.278, 1.302], [8.671, 0.477, 1.298], [7.947, 6.907, 10.248], [6.374, 10.813, 0.775], [8.64, 1.525, 4.249], [8.132, 11.055, 6.092], [10.969, 11.357, 0.366], [0.964, 5.231, 8.348], [3.507, 10.957, 6.644], [7.346, 10.727, 3.515], [10.176, 9.655, 7.096]], "P": [[5.136, 0.041, 1.331], [9.059, 5.573, 2.766], [2.477, 10.425, 7.716], [7.117, 5.623, 7.441], [0.982, 10.691, 0.5], [6.394, 6.66, 10.115], [3.223, 8.378, 4.589]], "Si": [[6.136, 4.082, 0.451], [5.144, 1.581, 3.953], [10.95, 6.483, 4.866], [10.283, 2.075, 8.508], [3.693, 2.249, 0.002], [7.599, 0.354, 4.71], [0.639, 6.676, 8.995], [9.125, 6.002, 9.562], [0.11, 8.796, 6.732], [9.708, 11.064, 6.461], [1.653, 1.2, 9.643], [2.348, 3.689, 2.359], [8.915, 3.119, 10.823], [2.869, 11.323, 5.17], [10.104, 1.095, 1.225], [1.833, 7.988, 0.026], [4.219, 8.632, 1.776], [4.978, 4.55, 3.266], [10.228, 1.321, 4.174], [0.312, 4.402, 7.11], [7.204, 7.83, 2.421], [1.228, 2.521, 5.102]]}}, "structure_relaxed_by_dft": {"cubic_cell_side_angstrom": 11.424, "positions_angstrom": {"Al": [[7.804, 10.575, 1.85]], "Ge": [[5.978, 7.2, 5.046], [0.442, 5.933, 2.056]], "O": [[11.037, 5.473, 6.109], [4.896, 3.285, 11.266], [8.598, 5.912, 8.033], [6.118, 5.562, 11.201], [9.326, 4.624, 10.366], [0.562, 7.816, 7.883], [5.625, 7.875, 10.262], [0.9, 9.349, 11.182], [5.389, 5.765, 4.259], [0.224, 1.87, 9.479], [10.564, 6.742, 9.676], [6.269, 1.164, 5.021], [7.476, 3.234, 0.069], [1.714, 7.057, 10.162], [6.008, 4.314, 2.027], [10.856, 1.233, 2.67], [3.34, 8.357, 0.48], [10.552, 11.394, 5.069], [7.134, 8.0, 4.054], [2.369, 7.511, 5.361], [2.867, 2.536, 1.353], [1.128, 4.415, 1.583], [4.92, 3.163, 4.057], [9.519, 6.383, 4.089], [10.576, 3.456, 7.719], [4.704, 8.434, 5.197], [8.9, 4.16, 2.962], [0.648, 6.067, 3.771], [3.519, 4.817, 2.613], [1.681, 0.996, 5.406], [11.133, 8.029, 5.396], [4.346, 10.303, 1.99], [1.802, 0.163, 10.905], [9.04, 2.216, 9.513], [2.828, 2.25, 10.07], [1.921, 0.392, 8.292], [8.176, 8.895, 1.723], [2.73, 9.889, 4.511], [1.98, 3.059, 3.78], [1.584, 10.648, 1.829], [10.149, 5.989, 1.687], [7.812, 6.334, 2.232], [2.948, 9.521, 8.745], [3.87, 0.728, 4.252], [6.252, 5.864, 8.787], [1.315, 9.962, 6.775], [1.46, 3.527, 6.384], [11.068, 2.549, 4.876], [5.68, 7.954, 1.838], [3.414, 8.065, 3.088], [6.923, 4.383, 6.822], [10.109, 0.845, 7.543], [10.052, 2.527, 0.469], [4.334, 0.715, 0.229], [6.774, 6.929, 6.602], [5.449, 1.159, 2.371], [1.14, 7.287, 1.299], [8.713, 0.461, 1.302], [7.974, 6.903, 10.305], [6.394, 10.873, 0.786], [8.688, 1.524, 4.241], [8.177, 11.11, 6.089], [11.015, 11.387, 0.379], [0.953, 5.26, 8.361], [3.505, 10.986, 6.678], [7.365, 10.772, 3.514], [10.212, 9.697, 7.104]], "P": [[5.144, 0.035, 1.343], [9.074, 5.593, 2.782], [2.473, 10.452, 7.741], [7.137, 5.659, 7.473], [0.993, 10.73, 0.5], [6.421, 6.677, 10.165], [3.23, 8.409, 4.607]], "Si": [[6.162, 4.078, 0.449], [5.164, 1.592, 3.963], [10.978, 6.504, 4.879], [10.325, 2.082, 8.532], [3.704, 2.238, 0.009], [7.635, 0.366, 4.707], [0.632, 6.705, 9.019], [9.154, 6.015, 9.6], [0.108, 8.826, 6.751], [9.752, 11.112, 6.474], [1.659, 1.198, 9.668], [2.358, 3.702, 2.361], [8.958, 3.127, 10.858], [2.883, 11.362, 5.198], [10.143, 1.091, 1.228], [1.821, 8.007, 0.036], [4.223, 8.649, 1.788], [4.995, 4.565, 3.259], [10.278, 1.328, 4.177], [0.307, 4.422, 7.122], [7.214, 7.856, 2.429], [1.241, 2.538, 5.109]]}}, "run_times": ["melt and quench on the learned potential PET-MAD-S 1.6 (with VASP's single points, to correct its pressure), 6 runs (98 to 102 atoms): 8,544 to 16,786 s each on 4 vCPUs (AMD EPYC).", "r²SCAN+rVV10 relaxation in VASP, 6 runs (98 to 102 atoms): 322 to 1,959 s each on 16 vCPUs (AMD EPYC, Intel Xeon).", "r²SCAN response to a field in VASP, 4 runs (98 to 102 atoms): 1,384 to 1,868 s each on 16 vCPUs (AMD EPYC).", "r²SCAN+rVV10 force constants in VASP, 4 runs (98 to 102 atoms): 959 to 1,209 s each on 16 vCPUs (AMD EPYC, Intel Xeon).", "r²SCAN+rVV10 elastic constants in VASP, 6 runs (98 to 102 atoms): 1,494 to 3,534 s each on 16 vCPUs (AMD EPYC, Intel Xeon).", "HSE06 levels in VASP, 4 runs (98 to 102 atoms): 138 to 234 s each on 16 vCPUs (AMD EPYC, Intel Xeon).", "r²SCAN optical spectrum in VASP, 4 runs (98 to 102 atoms): 390 to 1,462 s each on 16 vCPUs (AMD EPYC).", "r²SCAN response to a field in VASP (again, by damped steps, as the Born charges had missed their sum rule), 2 runs (99 to 102 atoms): 1,523 to 2,455 s each on 16 vCPUs (AMD EPYC, Intel Xeon)."]}